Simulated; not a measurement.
{"formula": "Ca2MnN3", "space_group": "P-1", "property": "band gap and magnetic moments under pressure", "method": {"name": "r²SCAN, from cells of slightly less and more volume with the shape and atoms relaxed, at 0 K", "program": "dft", "known_error": "In our tests of r²SCAN on nine mostly stiff crystals without moments, the gap's dE/d ln V was on average 1.0 eV from the measured one and its dE/dP 7 meV per GPa, though a soft crystal's error per GPa can be many times that, and those tests say nothing of a magnet's slopes."}, "notes": ["The remaining notes are on the crystal's structure and ground state.", "r²SCAN can choose the wrong magnetic order, or give one to a crystal that really has none."], "caution": "Some of these results are doubtful; see the notes after them.", "values": {"gap_slope_with_pressure_meV_per_GPa": -6.2, "gap_slope_with_log_volume_eV": 0.64, "least_direct_gap_slope_with_log_volume_eV": 0.54, "log_moment_slope_with_log_volume": 1.0, "hydrostatic_bulk_modulus_GPa": 103}, "structure": {"cell": {"a": 5.399, "b": 5.69, "c": 6.268, "alpha": 73.68, "beta": 69.56, "gamma": 64.33}, "sites": [["Ca", "2i", 0.0807, 0.1911, 0.1616], ["Ca", "2i", 0.3454, 0.554, 0.2971], ["Mn", "2i", 0.3545, 0.0614, 0.6845], ["N", "2i", 0.1289, 0.3746, 0.7416], ["N", "2i", 0.304, 0.916, 0.4829], ["N", "2i", 0.3795, 0.8301, 0.9244]], "relaxed_in": "r²SCAN", "starting_structure": "a guess, made by putting other elements into another crystal's structure, and relaxing or resizing it with learned potentials"}, "ground_state": {"method": "r²SCAN", "program": "dft", "energy_above_hull_meV_per_atom": 0, "band_gap_eV": 0.53, "magnetic_order": "antiferromagnetic"}, "notes_on_the_results": {"notes": ["With 2% less and more volume (steps of 0.02 in ln V), and the shape and atoms relaxed, in the same magnetic order, the pressure changes by +2.15 and −1.96 GPa, which is a bulk modulus of 103 GPa. Each 1% of volume changes a by 0.54%, b by 0.28% and c by 0.23%, and the angles too.", "The r²SCAN gap changes by −13 meV when squeezed and by +13 meV when stretched, so dE/d ln V is 0.64 eV and dE/dP is −6.2 meV per GPa.", "The least direct gap changes by −11 meV when squeezed and by +10 meV when stretched, so its dE/d ln V is 0.54 eV and its dE/dP is −5.3 meV per GPa.", "The integral of the spin density's size, which is 0.27 μB per atom, changes by −2.03% when squeezed and by +1.98% when stretched, so d ln m/d ln V is 1.00.", "A slope of under 1 eV in the volume is within the method's error, so even its sign is unsure.", "The remaining notes are on the crystal's structure and ground state.", "Without a U, the gap in r²SCAN of a compound with moments on an open d shell can be several times too narrow."]}, "run_times": {"this_property": ["r²SCAN relaxation in a fixed cell, 9 runs (12 atoms, 280 k-points, spin-polarised): from 41 s (1 step) to 1.7 min (6 steps) on 16 vCPUs (AMD EPYC), summing to 11 min.", "r²SCAN single point with band energies, 3 runs (12 atoms, 280 k-points, bands at 91 k-points, spin-polarised): 26 to 38 s each on 16 vCPUs (AMD EPYC), summing to 99 s.", "Together these used 3.5 vCPU-hours."]}}